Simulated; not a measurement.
{"formula": "Pr2NiCoO6", "space_group": "R-3", "property": "band gap", "method": {"name": "HSE06, without phonons or spin–orbit coupling", "program": "our DFT code", "known_error": "In our tests on 44 magnetic insulators of 3d metals, HSE06 missed the measured gap, mostly an edge of absorption, by 0.7 eV on average, and was usually too wide."}, "notes": ["The least direct gap is taken within one spin.", "Real 4f levels can lie within the gap, and absorb light below it.", "Coordinates of k are in the reciprocal axes of the conventional cell.", "The remaining notes are on the crystal's structure and ground state.", "Pr is calculated as trivalent, with its 4f electrons held in the core, so their moment and levels are left out. Its PAW file is pslibrary's, regenerated with an added f projector that was set by agreement with VASP.", "Pr's filled 4f level can really lie above the anions' bands, and narrow the gap greatly. Pr₂O₃'s measured optical gap is 3.9 eV (quoted by Boust et al., arXiv:2110.00400), while in our test HSE06 gave 5.3 with Pr's 4f shell frozen.", "r²SCAN+U can choose the wrong magnetic order, or give one to a crystal that really has none."], "structure": {"cell": {"a": 5.488, "c": 12.966}, "sites": [["Pr", "6c", 0, 0, 0.2506], ["Ni", "3a", 0, 0, 0], ["Co", "3b", 0, 0, 0.5], ["O", "18f", 0.0119, 0.4432, 0.2491]], "relaxed_in": "r²SCAN+U (U = 2.4 eV on Ni and 2.3 eV on Co)", "starting_structure": "a calculated one from the Alexandria database"}, "values": {"band_gap_eV": 1.33, "gap_type": "indirect", "valence_top_at": "zone-boundary point k = (0.5, 0, 0.5)", "conduction_bottom_at": "zone-boundary point k = (0, 0.5, 1)", "least_direct_gap_eV": 1.91, "least_direct_gap_at": "zone-boundary point k = (0.5, 0, 0.5)", "sizes_of_the_largest_moments_within_atomic_spheres_μB": {"Ni": 1.59, "Co": 1.34}}, "ground_state": {"method": "r²SCAN+U", "program": "our DFT code", "energy_above_hull_meV_per_atom": 0, "band_gap_eV": 0.63, "magnetic_order_without_4f_moments": "ferromagnetic"}, "notes_on_the_results": {"notes": ["Both edges belong to the majority spin."]}, "run_times": {"this_property": ["Our DFT code, HSE06 single point with band energies (10 atoms, 4×4×4 k-mesh, bands at 2 k-points, spin-polarised): 78 s on 16 vCPUs (Intel Xeon)."]}}